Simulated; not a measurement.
{"formula": "SnF2", "space_group": "P4_12_12", "property": "Seebeck coefficient against doping and temperature", "of": {"carriers": "holes"}, "method": {"name": "Boltzmann equation at a constant relaxation time, on HSE06's bands with spin–orbit coupling, as our own script fitted them to its levels and r²SCAN's", "program": "The DFT code and BoltzTraP2 26.3.1", "known_error": "In our only tests with gaps over 1 eV in r²SCAN, on three oxides and TiCoSb, whose gaps reach 2.2 eV, it fell short of all 14 measured coefficients, typically by a third. Our checks add no k-points between the lines that a note describes, so a value can occasionally be off by several times what they show, above all where many bands cross near an edge, as in a supercell."}, "notes": ["Each mass is that of one parabolic band with as many holes and the same conductivity or Seebeck coefficient.", "The values without an axis are for grains of all orientations side by side.", "While one sign of carrier conducts, the coefficient depends on how the relaxation time changes with energy, and not on its length. The second set of values has scattering in proportion to the density of states, which in doped crystals missed measurements by more, nearly always falling short, and sometimes had the wrong sign.", "The highest power factor is sought among the dopings of 10¹⁷ to 10²¹ per cm³ that give the coefficient the carriers' own sign, and leave the Fermi level within 0.5 eV of the gap.", "Doping only moves the Fermi level in the static crystal's bands, which is crude at 10²¹ per cm³. Phonon drag and polarons are left out, and whether the crystal can be so doped or so heated isn't calculated.", "The remaining notes are on the crystal's structure and ground state.", "A real form can lie above another if it is made at high pressure or temperature. DFT can also misrank two forms, as r²SCAN puts rutile above anatase, and hcp Co above bcc.", "The gap of a halide in r²SCAN is typically 25 to 35% too narrow, by our tests."], "structure": {"cell": {"a": 5.056, "c": 8.594}, "sites": [["Sn", "4a", 0.0024, 0.0024, 0], ["F", "8b", 0.1349, 0.2789, 0.6569]], "relaxed_in": "r²SCAN", "starting_structure": "a calculated one from the Materials Project"}, "values": {"net_doping_per_cm3": [1e+18, 1e+19, 1e+20, 1e+21], "seebeck_coefficient_microvolt_per_K": {"300 K": [525, 329, 149, 45], "600 K": [619, 422, 230, 83], "900 K": [676, 478, 284, 118]}, "seebeck_coefficient_with_scattering_by_density_of_states_microvolt_per_K": {"300 K": [478, 282, 109, 23], "600 K": [565, 368, 179, 42], "900 K": [617, 419, 225, 62]}, "seebeck_coefficient_by_axis_microvolt_per_K": {"a": {"300 K": [526, 330, 149, 43], "600 K": [620, 423, 232, 84], "900 K": [678, 480, 285, 119]}, "c": {"300 K": [523, 327, 148, 49], "600 K": [617, 419, 228, 82], "900 K": [674, 476, 281, 115]}}, "conductivity_over_relaxation_time_1e18_per_ohm_m_s": {"300 K": [0.021, 0.21, 2.1, 18], "600 K": [0.02, 0.2, 2.0, 18], "900 K": [0.019, 0.19, 1.9, 17]}, "conductivity_over_relaxation_time_by_axis_1e18_per_ohm_m_s": {"a": {"300 K": [0.021, 0.21, 2.0, 18], "600 K": [0.02, 0.2, 2.0, 18], "900 K": [0.019, 0.19, 1.9, 17]}, "c": {"300 K": [0.022, 0.22, 2.1, 18], "600 K": [0.021, 0.2, 2.0, 18], "900 K": [0.019, 0.19, 1.9, 16]}}, "fermi_level_below_the_valence_band_top_eV": {"300 K": [-0.09, -0.03, 0.05, 0.25], "600 K": [-0.24, -0.12, 0.01, 0.24], "900 K": [-0.42, -0.24, -0.05, 0.22]}, "conductivity_mass_in_electron_masses": {"300 K": [1.3, 1.3, 1.4, 1.6], "600 K": [1.4, 1.4, 1.4, 1.6], "900 K": [1.5, 1.5, 1.5, 1.7]}, "seebeck_mass_in_electron_masses": {"300 K": [1.3, 1.3, 1.3, 1.5], "600 K": [1.3, 1.3, 1.3, 1.5], "900 K": [1.4, 1.4, 1.4, 1.5]}, "highest_power_factor_over_relaxation_time_1e10_W_per_m_K2_s": {"300 K": 4.6, "600 K": 13, "900 K": 23}, "doping_at_that_power_factor_per_cm3": {"300 K": 1e+20, "600 K": 4e+20, "900 K": 7e+20}, "seebeck_coefficient_at_that_power_factor_microvolt_per_K": {"300 K": 131, "600 K": 125, "900 K": 139}, "gap_of_these_bands_eV": 4.18}, "ground_state": {"method": "r²SCAN", "program": "dft", "energy_above_hull_meV_per_atom": 8, "magnetic_order": "none"}, "notes_on_the_results": {"notes": ["The bands are r²SCAN's, corrected by a fit to HSE06's own levels at 37 k-points. Near the edges the fit misses a point that is left out of it by about 1 meV, on average.", "The bands have a gap of 4.18 eV, against a gap of 3.64 eV in r²SCAN with spin–orbit coupling.", "Within 0.3 eV of their top, the valence bands have maxima at Γ (one valley).", "The sums count the calculated bands' states within 1.2 eV of the band edges, with BoltzTraP2's limit on the Fermi function's argument (fd._FD_XMAX) set to 60. For the second set, our script finds the mean squared velocity at each energy in bins of 0.005 meV, on up to eight randomly shifted k-meshes.", "BoltzTraP2 interpolated the bands from 398 k-points that symmetry leaves distinct, and misses further points near the edges by about 3 meV. The crystal's lattice planes lie up to 8.6 Å apart, so each k-point near a band edge was put on a line of 12 across the zone, at right angles to those planes. As a check, the sums were repeated with lines of half as many, and with a Fourier series that is smoother from one line to the next, each time with other random shifts. That changes the given tables of Seebeck coefficients and conductivities by 5% or less, with a coefficient's size taken as at least 86 μV/K and at most 500.", "The remaining notes are on the crystal's structure and ground state.", "The crystal lies 8 meV per atom above another structure of this formula, one from our own calculations in space group Pbcn."]}, "run_times": {"this_property": ["r²SCAN+SOC single point with band energies, 4 runs (12 atoms, 75 k-points): from 13 s (bands at 30 k-points) to 36 s (bands at 120 k-points) on 16 vCPUs (AMD EPYC), summing to 79 s.", "Gaussian-process model of a hybrid's correction to the bands, 3 runs: 2 s each on 4 vCPUs (AMD EPYC), summing to 6 s.", "HSE06+SOC single point with band energies, 2 runs (12 atoms, 18 k-points, light settings): 1.8 min (bands at 13 k-points) and 2.3 min (bands at 18 k-points) on 16 vCPUs (AMD EPYC).", "r²SCAN+SOC single point with band energies, 3 runs (12 atoms, 75 k-points, bands at 86 k-points): 62 to 63 s each on 16 vCPUs (Intel Xeon), summing to 3.1 min.", "BoltzTraP2, band interpolation and Boltzmann transport, 3 runs (12 atoms, 16 bands): from 21 s (251 irreducible k-points) to 25 s (398 irreducible k-points) on 4 vCPUs (AMD EPYC), summing to 69 s.", "BoltzTraP2, band interpolation and search for valleys (12 atoms, 16 bands, 146 irreducible k-points): 2 s on 4 vCPUs (AMD EPYC).", "Together these used 2.4 vCPU-hours."]}}